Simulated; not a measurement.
{"formula": "C24H20BNa", "space_group": "I-42m", "property": "relaxed structure and formation energy", "method": {"name": "r²SCAN+rVV10", "program": "dft", "known_error": "On molecular and organic crystals with hydrogen in our tests, none with a Hubbard U, it put 14 formation energies 0.1 eV per atom below their measured enthalpies, and made volumes 5% too small, on average. Its competing phases and elements may have used any of our builds. Put on one zero, their energies agreed within 0.13 meV per atom in nine of ten, but about one magnetic run in fifty ended in another state."}, "notes": ["The hull is built from a list of measured and predicted phases of these elements, in the same method. Most of those were relaxed by a learned potential and then loosely by DFT, which in a few left the potential's cell as it was.", "The formation energy leaves out zero-point energy, which matters with so much hydrogen.", "An organic compound can lie far above the hull and still keep, since its bonds change only over high barriers.", "The groups are judged by their atoms' distances, and leave out bonds to metals.", "A label such as C1 counts that element's sites, in the structure's order.", "Through its 20 C, Na shares edges with 2 B. Through its 4 C, B shares edges with 2 Na.", "Our list of phases has no other structure of this formula, so none was compared.", "The gap in r²SCAN+rVV10 is typically 20 to 30% too narrow, by our tests."], "structure": {"cell": {"a": 11.332, "c": 7.126}, "sites": [["Na", "2a", 0, 0, 0], ["B", "2b", 0, 0, 0.5], ["C", "8i", 0.0804, 0.0804, 0.3584], ["C", "8i", 0.2149, 0.2149, 0.0976], ["C", "16j", 0.0402, 0.1891, 0.2876], ["C", "16j", 0.1063, 0.2557, 0.1613], ["H", "8i", 0.2337, 0.2337, 0.499], ["H", "16j", 0.0445, 0.2231, 0.6661], ["H", "16j", 0.0732, 0.3401, 0.1123]], "relaxed_in": "r²SCAN+rVV10", "before_relaxation": {"source": "a measured one from the Crystallography Open Database", "space_group": "I-42m", "cell": {"a": 11.477, "c": 7.441}, "sites": [["Na", "2a", 0, 0, 0], ["B", "2b", 0, 0, 0.5], ["C", "8i", 0.0794, 0.0794, 0.3633], ["C", "8i", 0.2084, 0.2084, 0.1047], ["C", "16j", 0.0408, 0.1855, 0.2937], ["C", "16j", 0.104, 0.249, 0.1667], ["H", "8i", 0.2488, 0.2488, 0.5216], ["H", "16j", 0.03, 0.2152, 0.6664], ["H", "16j", 0.0749, 0.3194, 0.1241]]}}, "values": {"formation_energy_eV_per_atom": -0.02, "energy_above_hull_meV_per_atom": 142, "cohesive_energy_eV_per_atom": 5.22, "band_gap_eV": 3.97, "gap_is_direct": false, "least_direct_gap_eV": 4.07, "density_g_per_cm3": 1.24, "volume_Å3_per_atom": 9.95, "magnetic_order": "none", "covalent_groups_of_non_metals_per_formula_unit": {"C24H20B": 1}, "dimensions_of_bonding": 1, "is_polar": false, "nearest_neighbours_Å": {"C–H": 1.08, "C–C": 1.39, "B–C": 1.64, "Na–C": 2.86}, "neighbours": {"Na": "20 C (4 at 2.86, 8 at 3.00 and 8 at 3.34 Å) [4 more C at 3.51 Å]", "B": "4 C at 1.64 Å", "C1": "2 C at 1.41 Å (116° apart), 1 B at 1.64 Å and 1 Na at 2.86 Å", "C2": "1 H at 1.08 Å and 2 C at 1.39 Å (C–C–C 119°)", "C3 and C4": "1 H at 1.09 Å, 2 C at 1.39 to 1.41 Å (C–C–C 120 to 122°) and 1 Na at 3.00 to 3.34 Å", "H1, H2 and H3": "1 C at 1.08 to 1.09 Å"}, "shortest_distances_of_other_pairs_Å": {"Na–B": 3.56}, "lowest_mixture_of_other_formulas": [{"formula": "CH4", "space_group": "I-43m", "share_of_atoms": 0.435, "formation_energy_eV_per_atom": -0.258, "structure_is_from": "the Materials Project"}, {"formula": "C", "share_of_atoms": 0.435}, {"formula": "NaBH4", "space_group": "P4_2/nmc", "share_of_atoms": 0.13, "formation_energy_eV_per_atom": -0.389, "structure_is_from": "the Materials Project"}], "energy_above_that_mixture_meV_per_atom": 142}, "measured": ["Measured at 295 K: a = 11.477 Å and c = 7.441 Å (Behrens et al., Organometallics, 2012; COD 4067938). The relaxed volume is 6.6% smaller. In the measured cell, the relaxed fractional coordinates put every atom but H within 0.12 Å of its measured place, and every H within 0.30 Å. A measured place of H is often rough, above all where it was found with X-rays, which hardly see H and put it too near the atom that it is bonded to.", "Measured: volume 10.65 Å³/atom (295 K, diffraction)."], "notes_on_the_results": {"notes": ["DFT reaches this structure both by itself and after a learned potential has taken the relaxation's first steps. No distortion of lower symmetry was looked for, except any that an order of spins or orbitals brings, so the crystal may be unstable against one.", "Its volume ends 7% smaller than in the measured structure from which it began. The calculation leaves out thermal and zero-point expansion.", "The strongest bonds, judged by their lengths, form chains, and the shortest contact between those is H–H at 2.46 Å. Between atoms other than H it is C–C at 3.70 Å.", "The formation energy is relative to bcc Na, α-rhombohedral B, graphite and H₂ molecules.", "No moments survive from a start with parallel spins.", "The band gap is indirect, from the zone-boundary point k = (0.5, 0.5, 0) to a point near k = (0, 0, 0.32). The least direct gap lies at a point near k = (0.67, 0.33, 0). Here k is in the reciprocal axes of the conventional cell."]}, "run_times": {"relaxation_and_ground_state": ["The learned potential PET-MAD, first guess at the structure, which DFT may not use (46 atoms): 16 s on 4 vCPUs (Intel Xeon).", "r²SCAN+rVV10 single point, 2 runs (46 atoms, spin-polarised): 12 s (24 k-points) and 13 s (3×3×3 k-mesh) on 16 vCPUs (AMD EPYC).", "r²SCAN+rVV10 relaxation, 4 runs (46 atoms): from 13 s (3×3×3 k-mesh, 6 steps) to 20 s (24 k-points, 10 steps) on 16 vCPUs (AMD EPYC), summing to 65 s.", "r²SCAN+rVV10 single point with band energies, 2 runs (46 atoms, 24 k-points): 13 s (bands at 24 k-points) and 15 s (bands at 32 k-points) on 16 vCPUs (AMD EPYC).", "Together these used 33 vCPU-minutes."]}}